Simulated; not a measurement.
{"formula": "RbMn(CO3)2", "space_group": "P-1", "property": "orbital make-up of the electronic states", "method": {"name": "r²SCAN+U (U = 1.7 eV on Mn), with Löwdin's projections of the states", "program": "our DFT code", "known_error": "In our tests on eleven compounds of Cr to Ni, VASP's U, which acts on other orbitals than our DFT code's, gave the d states 1 to 9 points more of the valence edge, in one made the lowest empty state another band's, and moved the d states' centre up by up to 0.4 eV and the anion's p down by up to 0.6 in the five where those were compared, while another choice of orbitals often changes a share by 10 to 60% of itself."}, "notes": ["Our DFT code projects the states on free atoms' orbitals, made orthogonal by Löwdin's method, and our own script averages over energy, so counts and shares are approximate.", "A shell's centre is the mean energy of the middle 80% of its filled states, over all its element's atoms, and its marks are the means around their 10% and 90% points. Its count includes its share of the bonds, so a formally empty shell has one too.", "What a shell has below the lowest energy that is counted, as in the 2s bands of N, O and F, is left out, so its count can be short.", "Energies are from the valence-band top, and states are counted down to −12 eV, or −17 for Rb 4p. A shell may have gaps between its marks, so its centre is a mean and needn't be a level. Weight in a distant band can pull a mark far out, and the centre too.", "The U lowers the filled states of the shell that it acts on and raises the empty ones, so these figures depend on its size.", "The shares of the highest filled and the lowest empty state are means over any states that are degenerate with them. Those within 0.3 eV can differ, since a flatter band nearby can outweigh that state.", "The rest of the states lies in shells that aren't named, such as most elements' outer s, or in no orbital, as between the atoms. Most metals' empty p shells aren't projected on, so their neighbours' counts and shares take in part of that weight.", "These states are calculated without spin–orbit coupling, which would split Rb 4p.", "The remaining notes are on the crystal's structure and ground state.", "In our tests on oxides, the gap in r²SCAN with a U missed measured ones by 0.5 eV on average, and was about as often too wide as too narrow.", "r²SCAN+U can choose the wrong magnetic order, or give one to a crystal that really has none."], "caution": "The crystal's structure or ground state is in some doubt; see the notes after the results.", "structure": {"cell": {"a": 4.705, "b": 4.919, "c": 6.917, "alpha": 92.51, "beta": 107.42, "gamma": 118.16}, "sites": [["Rb", "1a", 0, 0, 0], ["Mn", "1g", 0, 0.5, 0.5], ["C", "2i", 0.449, 0.2416, 0.6753], ["O", "2i", 0.2066, 0.2975, 0.6798], ["O", "2i", 0.2696, 0.5244, 0.331], ["O", "2i", 0.4165, 0.9764, 0.6953]], "relaxed_in": "r²SCAN+U (U = 1.7 eV on Mn)", "starting_structure": "a guess, made by putting other elements into another crystal's structure, and relaxing or resizing it with learned potentials"}, "values": {"filled_shells": {"Rb 4p": {"electrons_per_atom": 6.0, "centre_eV": -8.98, "lower_mark_eV": -9.3, "upper_mark_eV": -8.1}, "Mn 3d": {"electrons_per_atom": 4.9, "centre_eV": -3.49, "lower_mark_eV": -6.7, "upper_mark_eV": -1.0}, "C 2p": {"electrons_per_atom": 1.4, "centre_eV": -6.48, "lower_mark_eV": -7.7, "upper_mark_eV": -4.9}, "O 2p": {"electrons_per_atom": 4.8, "centre_eV": -3.66, "lower_mark_eV": -7.9, "upper_mark_eV": -0.9}}, "shares_within_0.3_eV_of_the_valence_band_top_percent": {"O 2p": 69, "Mn 3d": 27, "C 2p": 1, "the rest": 3}, "shares_within_0.3_eV_of_the_conduction_band_bottom_percent": {"Mn 3d": 52, "O 2p": 39, "C 2p": 2, "the rest": 6}, "shares_of_the_highest_filled_state_percent": {"O 2p": 71, "Mn 3d": 25, "C 2p": 1, "the rest": 3}, "shares_of_the_lowest_empty_state_percent": {"Mn 3d": 48, "O 2p": 42, "C 2p": 4, "the rest": 6}}, "ground_state": {"method": "r²SCAN+U", "program": "our DFT code", "energy_above_hull_meV_per_atom": 0, "magnetic_order": "antiferromagnetic"}, "notes_on_the_results": {"notes": ["The highest energy at which Rb 4p holds most of the states is −8.85 eV, with no empty range between that and the next filled states.", "The remaining notes are on the crystal's structure and ground state.", "Learned potentials relaxed some other structures of this formula and put them higher, and DFT didn't calculate them, so one may still be lower.", "The electrons with a U may settle in several states, and this is the lowest that a search found in this cell."]}, "run_times": {"this_property": ["Our DFT code, r²SCAN+U single point with density of states (20 atoms, 96 k-points, 756-point k-mesh for the density of states, spin-polarised): 1.8 min on 16 vCPUs (Intel Xeon)."]}}